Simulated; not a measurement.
{"series": "Ions by the loss of F from SnMeFₙ, in the gas", "what_changes": "the number of F ligands, n", "about": "These values are gathered from the members' own records, and the series may have further members that aren't given here. A pair of members is compared in the methods that have both. The methods disagree on it if two put it in opposite orders, each by more than any stated margin, and it's otherwise too close to tell if one is within that margin. Signs are counted likewise. A percentage is null where the mean size is within the margin. Agreement between methods doesn't show that they're right.", "quantities": [{"quantity": "the threshold at 0 K of dissociative attachment, with the electron on what is lost, in eV", "methods_and_checks": ["A threshold is the least energy that an electron has to bring for the parts at rest, with no barrier or resonance calculated, and a negative one means that the step gives out energy. Single points in PySCF, in a triple-zeta basis with diffuse functions (quadruple zeta for CCSD(T)), on ωB97X-D3(BJ) structures, with a shared spin–orbit shift and, unless the value is vertical, zero-point energy. A member may never have been made. Each ion has the lowest form that any start reached. Other isomers weren't searched for, and may lie lower. Thresholds of attachment aren't checked against measurements."], "members": [{"member": "e⁻ + SnMeF → SnMe + F⁻", "ωB97M-V": 1.75, "PBE0-D3(BJ)": 1.74, "r²SCAN-D4": 1.82, "B2GP-PLYP-D3(BJ)": 1.71, "CCSD(T)": 1.76}, {"member": "e⁻ + SnMeF2 → SnMeF + F⁻", "ωB97M-V": 0.22, "PBE0-D3(BJ)": 0.32, "r²SCAN-D4": 0.49, "B2GP-PLYP-D3(BJ)": 0.15, "CCSD(T)": 0.21}, {"member": "e⁻ + SnMeF3 → SnMeF2 + F⁻", "ωB97M-V": 1.53, "PBE0-D3(BJ)": 1.49, "r²SCAN-D4": 1.5, "B2GP-PLYP-D3(BJ)": 1.48, "CCSD(T)": 1.64}], "agreement": {"margin": 0.05, "all methods": {"on_each_member's_sign": {"agree": 3, "disagree": 0}, "on_each_pair's_order": {"agree": 3, "disagree": 0}}, "PBE0-D3(BJ) against ωB97M-V": {"on_each_member's_sign": {"agree": 3, "disagree": 0}, "on_each_pair's_order": {"agree": 3, "disagree": 0}, "mean_difference": 0.0167, "mean_absolute_difference_as_percent_of_the_mean_size": 4.3, "mean_absolute_difference_in_changes_between_members_as_percent_of_their_mean_size": 9.2}, "r²SCAN-D4 against ωB97M-V": {"on_each_member's_sign": {"agree": 3, "disagree": 0}, "on_each_pair's_order": {"agree": 3, "disagree": 0}, "mean_difference": 0.103, "mean_absolute_difference_as_percent_of_the_mean_size": 10.6, "mean_absolute_difference_in_changes_between_members_as_percent_of_their_mean_size": 19.6}, "B2GP-PLYP-D3(BJ) against ωB97M-V": {"on_each_member's_sign": {"agree": 3, "disagree": 0}, "on_each_pair's_order": {"agree": 3, "disagree": 0}, "mean_difference": -0.0533, "mean_absolute_difference_as_percent_of_the_mean_size": 4.6, "mean_absolute_difference_in_changes_between_members_as_percent_of_their_mean_size": 2.0}, "CCSD(T) against ωB97M-V": {"on_each_member's_sign": {"agree": 3, "disagree": 0}, "on_each_pair's_order": {"agree": 3, "disagree": 0}, "mean_difference": 0.0367, "mean_absolute_difference_as_percent_of_the_mean_size": 3.7, "mean_absolute_difference_in_changes_between_members_as_percent_of_their_mean_size": 7.8}}}, {"quantity": "the threshold at 0 K of dissociative ionisation, in eV", "methods_and_checks": ["A threshold is the least energy that an electron has to bring for the parts at rest, with no barrier or resonance calculated, and a negative one means that the step gives out energy. Single points in PySCF, in a triple-zeta basis with diffuse functions (quadruple zeta for CCSD(T)), on ωB97X-D3(BJ) structures, with a shared spin–orbit shift and, unless the value is vertical, zero-point energy. A member may never have been made. Each ion has the lowest form that any start reached. Other isomers weren't searched for, and may lie lower. The check that follows covers only the members that are marked as within it. On 16 measured thresholds of dissociative ionisation (of halomethanes, three hydrides and three carbonyls), ωB97M-V is off by a mean of 0.25 eV (2.1%), which passes the limit of 3% that was set beforehand, as do its trends."], "members": [{"member": "e⁻ + SnMeF → SnMe⁺ + F + 2 e⁻", "ωB97M-V": 11.81, "PBE0-D3(BJ)": 11.73, "r²SCAN-D4": 11.98, "B2GP-PLYP-D3(BJ)": 11.78, "CCSD(T)": 11.88}, {"member": "e⁻ + SnMeF2 → SnMeF⁺ + F + 2 e⁻", "ωB97M-V": 12.23, "PBE0-D3(BJ)": 12.11, "r²SCAN-D4": 12.27, "B2GP-PLYP-D3(BJ)": 12.14, "CCSD(T)": 12.28}, {"member": "e⁻ + SnMeF3 → SnMeF2⁺ + F + 2 e⁻", "ωB97M-V": 13.21, "PBE0-D3(BJ)": 13.07, "r²SCAN-D4": 13.22, "B2GP-PLYP-D3(BJ)": 13.18, "CCSD(T)": 13.32}], "agreement": {"margin": 0.05, "all methods": {"on_each_member's_sign": {"agree": 3, "disagree": 0}, "on_each_pair's_order": {"agree": 3, "disagree": 0}}, "PBE0-D3(BJ) against ωB97M-V": {"on_each_member's_sign": {"agree": 3, "disagree": 0}, "on_each_pair's_order": {"agree": 3, "disagree": 0}, "mean_difference": -0.113, "mean_absolute_difference_as_percent_of_the_mean_size": 0.9, "mean_absolute_difference_in_changes_between_members_as_percent_of_their_mean_size": 4.3}, "r²SCAN-D4 against ωB97M-V": {"on_each_member's_sign": {"agree": 3, "disagree": 0}, "on_each_pair's_order": {"agree": 3, "disagree": 0}, "mean_difference": 0.0733, "mean_absolute_difference_as_percent_of_the_mean_size": 0.6, "mean_absolute_difference_in_changes_between_members_as_percent_of_their_mean_size": 11.4}, "B2GP-PLYP-D3(BJ) against ωB97M-V": {"on_each_member's_sign": {"agree": 3, "disagree": 0}, "on_each_pair's_order": {"agree": 3, "disagree": 0}, "mean_difference": -0.05, "mean_absolute_difference_as_percent_of_the_mean_size": 0.4, "mean_absolute_difference_in_changes_between_members_as_percent_of_their_mean_size": 4.3}, "CCSD(T) against ωB97M-V": {"on_each_member's_sign": {"agree": 3, "disagree": 0}, "on_each_pair's_order": {"agree": 3, "disagree": 0}, "mean_difference": 0.0767, "mean_absolute_difference_as_percent_of_the_mean_size": 0.6, "mean_absolute_difference_in_changes_between_members_as_percent_of_their_mean_size": 4.3}}}, {"quantity": "the threshold at 0 K of dissociative attachment, with the electron on what remains, in eV", "methods_and_checks": ["A threshold is the least energy that an electron has to bring for the parts at rest, with no barrier or resonance calculated, and a negative one means that the step gives out energy. Single points in PySCF, in a triple-zeta basis with diffuse functions (quadruple zeta for CCSD(T)), on ωB97X-D3(BJ) structures, with a shared spin–orbit shift and, unless the value is vertical, zero-point energy. A member may never have been made. Each ion has the lowest form that any start reached. Other isomers weren't searched for, and may lie lower. Thresholds of attachment aren't checked against measurements."], "members": [{"member": "e⁻ + SnMeF → SnMe⁻ + F", "ωB97M-V": 4.26, "PBE0-D3(BJ)": 4.02, "r²SCAN-D4": 4.07, "B2GP-PLYP-D3(BJ)": 4.22, "CCSD(T)": 4.18}, {"member": "e⁻ + SnMeF2 → SnMeF⁻ + F", "ωB97M-V": 2.67, "PBE0-D3(BJ)": 2.6, "r²SCAN-D4": 2.76, "B2GP-PLYP-D3(BJ)": 2.63, "CCSD(T)": 2.65}, {"member": "e⁻ + SnMeF3 → SnMeF2⁻ + F", "ωB97M-V": 2.0, "PBE0-D3(BJ)": 1.96, "r²SCAN-D4": 2.07, "B2GP-PLYP-D3(BJ)": 1.96, "CCSD(T)": 2.08}], "agreement": {"margin": 0.05, "all methods": {"on_each_member's_sign": {"agree": 3, "disagree": 0}, "on_each_pair's_order": {"agree": 3, "disagree": 0}}, "PBE0-D3(BJ) against ωB97M-V": {"on_each_member's_sign": {"agree": 3, "disagree": 0}, "on_each_pair's_order": {"agree": 3, "disagree": 0}, "mean_difference": -0.117, "mean_absolute_difference_as_percent_of_the_mean_size": 3.9, "mean_absolute_difference_in_changes_between_members_as_percent_of_their_mean_size": 8.8}, "r²SCAN-D4 against ωB97M-V": {"on_each_member's_sign": {"agree": 3, "disagree": 0}, "on_each_pair's_order": {"agree": 3, "disagree": 0}, "mean_difference": -0.01, "mean_absolute_difference_as_percent_of_the_mean_size": 3.9, "mean_absolute_difference_in_changes_between_members_as_percent_of_their_mean_size": 12.4}, "B2GP-PLYP-D3(BJ) against ωB97M-V": {"on_each_member's_sign": {"agree": 3, "disagree": 0}, "on_each_pair's_order": {"agree": 3, "disagree": 0}, "mean_difference": -0.04, "mean_absolute_difference_as_percent_of_the_mean_size": 1.3, "mean_absolute_difference_in_changes_between_members_as_percent_of_their_mean_size": 0.0}, "CCSD(T) against ωB97M-V": {"on_each_member's_sign": {"agree": 3, "disagree": 0}, "on_each_pair's_order": {"agree": 3, "disagree": 0}, "mean_difference": -0.00667, "mean_absolute_difference_as_percent_of_the_mean_size": 2.0, "mean_absolute_difference_in_changes_between_members_as_percent_of_their_mean_size": 7.1}}}]}